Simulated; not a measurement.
{"formula": "Ti2Fe3Sn2", "space_group": "R3m", "property": "Bader charges", "method": {"name": "r²SCAN, with Bader's analysis of the density", "program": "our DFT code", "known_error": "In our tests on over 100 crystals, our DFT code's and VASP's mean charges of an element differed by 0.01 e in the median, and by about 0.3 e at most, in perchlorates, where our DFT code's match a calculation with all the electrons."}, "notes": ["Sites are numbered by element in the order of the structure's list, and are given only where an element's atoms differ by 0.05 e or more.", "A Bader charge is not an oxidation state: in a salt it's usually smaller, and in an alloy it also counts how the atoms share the space.", "Our own script averages the atoms' charges, and gives any maximum of the density on a bond between two like atoms of a non-metal or metalloid to those atoms.", "Electrons between the atoms, as in an electride, count as an atom's unless the density has a maximum there.", "The values leave out spin–orbit coupling.", "The remaining notes are on the crystal's structure and ground state.", "r²SCAN puts the magnetic metals Cr, Fe and Co too low in energy beside many of their compounds, so one that has been made can seem unstable, most of all where that element is among its competing phases.", "r²SCAN can give a metal moments that are too large, or that the real one lacks, and can choose the wrong order."], "structure": {"cell": {"a": 4.34, "c": 21.06}, "sites": [["Ti", "3a", 0, 0, 0], ["Ti", "3a", 0, 0, 0.4959], ["Fe", "3a", 0, 0, 0.1301], ["Fe", "3a", 0, 0, 0.6226], ["Fe", "3a", 0, 0, 0.872], ["Sn", "3a", 0, 0, 0.2549], ["Sn", "3a", 0, 0, 0.7453]], "relaxed_in": "r²SCAN", "starting_structure": "a calculated one from the Open Quantum Materials Database"}, "values": {"mean_charges_e": {"Ti": 1.21, "Fe": -0.48, "Sn": -0.49}, "charges_of_unlike_sites_e": {"Ti1": 1.24, "Ti2": 1.18, "Fe1": -0.63, "Fe2": -0.56, "Fe3": -0.25, "Sn1": -0.42, "Sn2": -0.56}, "mean_basin_volumes_Å3": {"Ti": 11.5, "Fe": 15.2, "Sn": 23.0}}, "ground_state": {"method": "r²SCAN", "program": "our DFT code", "energy_above_hull_meV_per_atom": 85, "magnetic_order": "antiferromagnetic"}, "run_times": {"this_property": ["Our DFT code, r²SCAN single point with Bader charges (14 atoms, 432 k-points, spin-polarised): 43 s on 16 vCPUs (AMD EPYC)."]}}